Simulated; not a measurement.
{"material": "amorphous SiO₂/largely crystalline HfO₂ with an oxide layer of 75% Lu and 25% Rb", "family": "dipole layers between amorphous silica and largely crystalline hafnia", "design": {"dopant": "Rb", "codopant": "Lu", "share": 75}, "added_cations_1e14_per_cm2": {"Lu": 5.44, "Rb": 1.81}, "method": "Learned potentials made this structure. NEP89 quenched the two films, and PET-MAD relaxed them, and then, with every mass set to 25 u, melted the middle of the stack at 5000 K, held it at 3200 K for 4.5 ps, cooled it to 1400 K in 9 ps and then to 100 K, and relaxed it. r²SCAN at 500 eV (PAW, Γ point, dipole correction) then relaxed it for up to 12 steps, towards 0.12 eV/Å. Atoms tagged 0 stayed where the potentials put them, and those tagged 2 moved as one body. The undoped stacks' and crystalline oxides' values were calculated beforehand in the DFT code, with the same PAW files. A threshold shift is the vacuum step of a blank, which is the same stack with a layer of HfO₂, less this stack's.", "check_against_measurements": "This method missed its check: for six elements, differences between mean shifts were 0.32 V off, where 0.25 was allowed and predicting no change gives 0.44. That supports a large change's direction, and not its size. The other quantities are unchecked. No measured shift was compared for Lu. No measured shift was compared for Rb.", "limits": "There is no silicon channel, gate metal or fixed charge, and the layer was put at the interface by hand. The potentials have no explicit long-range electrostatics. PET-MAD's energies favour large dipoles more than r²SCAN's do, so it probably exaggerates differences between layers. The slab's free faces can set its gap. The melt's height is fixed by an assumed volume for each oxide, which the added thickness mostly repeats.", "note": "This is one small glass. Its step scatters from glass to glass by 0.6 to 1.2 V, depending on the layer, so only the mean of many is a prediction. A state's shares are as the DFT code divides it among the atoms, and another division would give other shares.", "zero_of_the_shifts": "The blank only adds HfO₂ to HfO₂, which should shift nothing, yet its vacuum step lies 0.26 ± 0.05 V from that of the stack with no layer, for an unknown cause. So the zero of these shifts is unsure by about that much, and those from the blank were mostly more negative than the measured ones.", "threshold_shift_of_all_cells_V": {"mean": -0.663, "standard_error": 0.092, "cells": 127, "mean_from_the_stack_with_no_layer": -0.401}, "r2SCAN": {"vacuum_step_hafnia_less_silica_eV": -0.01, "slab_gap_eV": 4.055, "highest_filled_state_shares": {"Si": 0.0, "O": 0.95, "Hf": 0.05, "Lu": 0.0, "Rb": 0.0}, "lowest_empty_state_shares": {"Si": 0.18, "O": 0.68, "Hf": 0.02, "Lu": 0.09, "Rb": 0.03}, "threshold_shift_V": -0.841, "largest_force_left_eV_per_angstrom": 0.08, "dopants": {"Lu": {"effective_coordination_number": 4.97, "oxygen_bond_angstrom": 2.179, "share_of_its_oxygens_on_Si": 0.5, "share_of_its_oxygens_on_Hf": 0.58}, "Rb": {"effective_coordination_number": 7.06, "oxygen_bond_angstrom": 3.042, "share_of_its_oxygens_on_Si": 0.62, "share_of_its_oxygens_on_Hf": 0.5}}, "Si_O_Si_bridges": 42, "oxygens_on_one_Si": 12, "O_O_bonds": 0}, "structure_from_the_learned_potentials": {"cell_angstrom": [10.5, 10.5, 29.0], "elements": "Si O Si O O O O O O Si O O O O Si Si O Si O Si O O O O Si O Si Si O O Si O O Si Si Si O O O Si O Si O O O Si Si Si Si O O O O O O O O O O O Si Si O O Si O O Si O O O O O O O Hf Hf O O Hf O O O Hf O O Hf O Hf O O Hf O Hf O O Hf Hf O O Hf O O Hf O O O O Hf Hf Hf O O O O O Hf O Hf O O O O O O O O Hf Hf O O O Hf Hf Hf O O O O O O Hf Hf O Lu O Lu Lu O O O O O O Lu O O Lu O Rb Lu Rb", "tags": "000101000011010100011110011110011111011001010010000110010001110111100011112121111121212121212111112212112121222211122122222112111221221212221222111111111111111111", "positions_angstrom": [[9.522, 5.212, 6.362], [1.116, 10.161, 7.572], [8.882, 2.516, 6.355], [2.089, 8.853, 10.74], [2.77, 6.05, 5.529], [8.316, 2.393, 11.991], [8.828, 3.955, 5.578], [6.67, 3.954, 8.928], [2.35, 8.626, 5.647], [1.227, 9.735, 5.983], [7.515, 2.172, 15.376], [8.519, 4.761, 12.922], [7.623, 1.512, 6.088], [8.809, 7.389, 13.296], [9.323, 7.994, 6.302], [3.332, 4.496, 9.092], [2.025, 3.406, 5.267], [4.542, 7.228, 8.812], [2.175, 1.933, 7.318], [3.432, 9.654, 10.322], [7.628, 0.17, 10.749], [1.09, 1.857, 9.722], [2.636, 2.926, 11.914], [5.944, 7.46, 7.994], [6.15, 8.318, 6.614], [4.477, 8.435, 9.88], [8.073, 2.318, 16.899], [9.822, 8.099, 9.39], [2.986, 0.192, 9.154], [8.635, 5.38, 7.729], [1.447, 2.0, 5.86], [6.005, 2.198, 10.822], [3.233, 0.962, 14.464], [9.02, 5.931, 14.028], [9.081, 3.786, 11.706], [1.465, 3.073, 10.808], [1.71, 0.561, 5.14], [4.206, 3.176, 9.378], [8.652, 9.999, 13.572], [3.375, 7.465, 6.098], [9.518, 6.581, 5.519], [7.107, 1.373, 11.7], [7.717, 8.217, 6.194], [4.244, 5.797, 9.533], [3.365, 7.484, 7.723], [2.111, 4.739, 6.243], [1.242, 7.787, 11.557], [8.258, 4.146, 8.705], [6.875, 0.624, 7.254], [3.033, 4.495, 7.539], [9.944, 7.774, 7.808], [6.303, 0.851, 12.972], [0.164, 3.494, 11.702], [5.924, 9.937, 6.706], [8.842, 2.826, 7.953], [10.034, 9.734, 9.692], [4.935, 7.755, 5.642], [0.576, 4.932, 6.742], [10.242, 9.147, 5.613], [0.158, 7.213, 10.446], [8.404, 9.914, 9.593], [5.727, 2.696, 9.313], [5.98, 1.523, 8.246], [8.192, 8.267, 9.726], [9.608, 8.765, 13.739], [8.797, 4.375, 10.214], [0.491, 8.591, 12.802], [1.67, 0.915, 8.47], [10.326, 1.927, 5.983], [8.086, 10.448, 8.099], [1.959, 4.386, 9.931], [2.111, 6.686, 12.362], [6.627, 4.2, 19.283], [9.97, 9.614, 18.863], [1.442, 4.66, 23.856], [2.948, 1.867, 19.394], [8.447, 6.104, 22.326], [1.256, 0.235, 16.312], [8.402, 6.507, 20.218], [10.443, 7.719, 19.502], [9.415, 1.452, 17.357], [1.405, 0.811, 20.288], [6.69, 2.269, 21.85], [10.227, 1.731, 19.565], [1.435, 2.216, 23.793], [6.009, 7.864, 15.81], [3.19, 3.512, 23.432], [1.429, 6.419, 20.204], [6.692, 3.519, 23.436], [3.779, 6.564, 17.785], [4.945, 9.91, 23.852], [4.977, 4.976, 18.356], [10.189, 7.512, 21.835], [3.132, 7.465, 19.534], [8.226, 9.561, 16.25], [9.012, 3.403, 19.623], [7.683, 7.653, 16.727], [3.197, 10.323, 15.986], [6.695, 10.239, 22.039], [8.448, 9.916, 23.85], [10.101, 10.002, 16.939], [3.195, 4.983, 22.04], [1.657, 8.361, 18.629], [6.478, 7.563, 19.77], [10.191, 10.238, 22.029], [3.824, 3.554, 18.864], [3.19, 2.262, 21.845], [9.507, 6.786, 17.922], [4.945, 0.853, 22.33], [10.195, 8.765, 23.418], [1.442, 0.85, 22.318], [10.184, 2.266, 21.839], [3.47, 0.596, 17.955], [5.251, 4.833, 16.355], [1.229, 2.657, 18.654], [8.443, 2.224, 23.802], [4.945, 6.101, 22.329], [8.355, 0.974, 20.229], [3.196, 8.764, 23.423], [6.705, 7.517, 21.844], [3.198, 7.51, 21.84], [3.197, 10.235, 22.032], [4.939, 4.662, 23.86], [3.095, 8.316, 15.428], [7.157, 8.833, 18.44], [1.444, 7.468, 23.788], [5.147, 1.234, 20.053], [4.389, 6.679, 15.688], [8.438, 5.065, 18.682], [8.454, 7.473, 23.801], [6.694, 4.989, 22.047], [0.015, 5.642, 14.453], [8.443, 0.857, 22.324], [1.444, 6.096, 22.322], [6.918, 2.322, 19.844], [4.938, 2.219, 23.806], [8.366, 3.898, 17.019], [4.95, 7.469, 23.799], [8.444, 4.667, 23.857], [10.194, 4.983, 22.036], [4.916, 6.194, 20.142], [6.7, 8.766, 23.428], [10.19, 3.513, 23.428], [1.446, 9.91, 23.843], [6.975, 0.166, 14.9], [5.27, 10.412, 16.155], [3.553, 4.963, 13.045], [6.429, 4.301, 14.701], [10.304, 8.531, 15.229], [7.947, 5.964, 15.244], [2.793, 5.579, 14.888], [4.142, 10.374, 11.523], [4.955, 3.438, 13.48], [6.79, 6.334, 18.092], [1.458, 7.183, 14.488], [5.19, 6.051, 13.874], [4.77, 8.739, 19.558], [4.125, 1.589, 12.746], [6.884, 1.712, 17.879], [1.221, 3.262, 15.949], [5.54, 10.38, 18.274], [6.255, 8.252, 12.179]]}, "structure_after_r2SCAN": {"cell_angstrom": [10.5, 10.5, 29.0], "elements": "Si O Si O O O O O O Si O O O O Si Si O Si O Si O O O O Si O Si Si O O Si O O Si Si Si O O O Si O Si O O O Si Si Si Si O O O O O O O O O O O Si Si O O Si O O Si O O O O O O O Hf Hf O O Hf O O O Hf O O Hf O Hf O O Hf O Hf O O Hf Hf O O Hf O O Hf O O O O Hf Hf Hf O O O O O Hf O Hf O O O O O O O O Hf Hf O O O Hf Hf Hf O O O O O O Hf Hf O Lu O Lu Lu O O O O O O Lu O O Lu O Rb Lu Rb", "tags": "000101000011010100011110011110011111011001010010000110010001110111100011112121111121212121212111112212112121222211122122222112111221221212221222111111111111111111", "positions_angstrom": [[9.522, 5.212, 6.362], [1.116, 10.161, 7.572], [8.882, 2.516, 6.355], [2.044, 8.644, 10.474], [2.77, 6.05, 5.529], [8.35, 2.201, 11.85], [8.828, 3.955, 5.578], [6.67, 3.954, 8.928], [2.35, 8.626, 5.647], [1.227, 9.735, 5.983], [7.645, 1.873, 15.184], [8.52, 4.521, 12.904], [7.623, 1.512, 6.088], [8.929, 7.121, 13.063], [9.323, 7.994, 6.302], [3.327, 4.489, 9.093], [2.025, 3.406, 5.267], [4.542, 7.228, 8.812], [2.175, 1.933, 7.318], [3.361, 9.572, 10.302], [7.493, 0.029, 10.676], [1.052, 1.832, 9.691], [2.674, 2.82, 11.846], [5.944, 7.46, 7.994], [6.15, 8.318, 6.614], [4.512, 8.458, 9.85], [8.183, 2.054, 16.708], [9.784, 8.02, 9.394], [2.979, 0.187, 9.175], [8.635, 5.38, 7.729], [1.447, 2.0, 5.86], [5.984, 2.138, 10.794], [3.249, 1.004, 14.512], [9.125, 5.731, 13.914], [9.096, 3.619, 11.657], [1.481, 3.011, 10.788], [1.71, 0.561, 5.14], [4.211, 3.179, 9.356], [8.615, 9.699, 13.359], [3.375, 7.465, 6.098], [9.518, 6.581, 5.519], [7.068, 1.254, 11.634], [7.717, 8.217, 6.194], [4.236, 5.797, 9.53], [3.365, 7.484, 7.723], [2.111, 4.739, 6.243], [1.26, 7.631, 11.424], [8.258, 4.146, 8.705], [6.875, 0.624, 7.254], [3.033, 4.495, 7.539], [9.944, 7.774, 7.808], [6.267, 0.7, 12.886], [0.178, 3.374, 11.685], [5.924, 9.937, 6.706], [8.842, 2.826, 7.953], [9.98, 9.649, 9.733], [4.935, 7.755, 5.642], [0.576, 4.932, 6.742], [10.242, 9.147, 5.613], [0.1, 7.059, 10.388], [8.356, 9.822, 9.566], [5.727, 2.694, 9.308], [5.98, 1.523, 8.246], [8.145, 8.173, 9.657], [9.641, 8.527, 13.565], [8.819, 4.31, 10.209], [0.561, 8.469, 12.668], [1.67, 0.915, 8.47], [10.326, 1.927, 5.983], [8.086, 10.448, 8.099], [1.957, 4.347, 9.929], [2.17, 6.558, 12.21], [6.726, 3.968, 19.05], [10.039, 9.285, 18.703], [1.559, 4.389, 23.644], [3.064, 1.649, 19.244], [8.564, 5.834, 22.114], [1.304, -0.06, 16.128], [8.527, 6.249, 20.002], [10.54, 7.421, 19.314], [9.542, 1.236, 17.208], [1.505, 0.568, 20.076], [6.807, 1.998, 21.638], [10.349, 1.57, 19.408], [1.552, 1.946, 23.582], [6.159, 7.714, 15.578], [3.308, 3.242, 23.22], [1.549, 6.139, 19.996], [6.809, 3.248, 23.225], [3.908, 6.37, 17.572], [5.062, 9.64, 23.641], [5.078, 4.747, 18.139], [10.306, 7.241, 21.623], [3.234, 7.222, 19.339], [8.306, 9.403, 16.114], [9.094, 3.203, 19.432], [7.799, 7.463, 16.556], [3.262, 10.157, 15.87], [6.812, 9.968, 21.828], [8.565, 9.646, 23.639], [10.158, 9.77, 16.817], [3.312, 4.712, 21.829], [1.763, 8.098, 18.434], [6.576, 7.32, 19.573], [10.308, 9.968, 21.817], [3.951, 3.301, 18.616], [3.307, 1.991, 21.633], [9.612, 6.527, 17.696], [5.062, 0.583, 22.119], [10.312, 8.495, 23.207], [1.56, 0.58, 22.106], [10.301, 1.995, 21.627], [3.537, 0.354, 17.81], [5.371, 4.659, 16.15], [1.358, 2.485, 18.508], [8.56, 1.953, 23.59], [5.062, 5.831, 22.117], [8.483, 0.752, 20.018], [3.313, 8.494, 23.211], [6.822, 7.246, 21.632], [3.316, 7.24, 21.628], [3.314, 9.964, 21.82], [5.056, 4.392, 23.649], [3.221, 8.162, 15.222], [7.244, 8.612, 18.268], [1.561, 7.198, 23.576], [5.262, 0.997, 19.862], [4.519, 6.534, 15.517], [8.522, 4.834, 18.444], [8.572, 7.202, 23.589], [6.811, 4.719, 21.835], [0.129, 5.438, 14.288], [8.56, 0.587, 22.112], [1.561, 5.826, 22.11], [7.041, 2.101, 19.643], [5.055, 1.949, 23.594], [8.438, 3.646, 16.791], [5.067, 7.199, 23.587], [8.561, 4.397, 23.646], [10.311, 4.713, 21.825], [5.026, 5.935, 19.93], [6.817, 8.496, 23.217], [10.307, 3.242, 23.216], [1.563, 9.64, 23.631], [7.005, -0.116, 14.758], [5.319, 10.189, 16.004], [3.68, 4.849, 12.892], [6.569, 4.106, 14.542], [10.288, 8.268, 15.068], [8.067, 5.804, 15.128], [2.916, 5.443, 14.724], [3.897, 10.195, 11.634], [5.058, 3.303, 13.335], [6.889, 6.127, 17.88], [1.551, 7.031, 14.355], [5.318, 5.906, 13.688], [4.87, 8.491, 19.38], [4.121, 1.471, 12.755], [6.996, 1.461, 17.691], [1.331, 3.016, 15.759], [5.63, 10.145, 18.118], [6.323, 8.03, 12.106]]}, "run_times": ["melt and quench of 2 cells with the learned potential PET-MAD, 64 runs (162 atoms): 2,003 to 5,338 s each on 4 vCPUs (AMD EPYC, Intel Xeon).", "r²SCAN relaxation, 128 runs (162 atoms): 145 to 901 s each on 16 vCPUs (AMD EPYC, Intel Xeon).", "HSE06 single point, 4 runs (162 atoms): 586 to 920 s each on 16 vCPUs (AMD EPYC, Intel Xeon)."]}